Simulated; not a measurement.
{"formula": "MnTaSe4", "space_group": "P2/m", "property": "electric field gradients and quadrupole couplings", "method": {"name": "r²SCAN+rVV10", "program": "dft", "known_error": "In our tests on 74 crystals, none a known magnet or with a U, 83 quadrupole couplings lay typically 10% from the measured ones, but small ones can be far off, and in four salts with nearly degenerate d orbitals Fe's Mössbauer splittings were mostly 1.6 to 3 times too large."}, "notes": ["The gradients are for atoms at rest. Vzz is the tensor's principal value of largest size. A coupling is the size of eQVzz/h, for the isotope's tabulated quadrupole moment Q (Stone, IAEA, INDC(NDS)-0833, 2021). A site's number counts its element's sites in the structure's order.", "Spin–orbit coupling is left out, which can move the gradients at and beside Ta. In our tests it moved some heavy elements' by next to nothing, and Bi's in Bi₂Se₃ by over half.", "The gradients are those of the magnetic state, whose order, uneven filling of the orbitals or slight distortion can give a site a gradient or an asymmetry that the structure's symmetry forbids. Where it makes a site's atoms differ, the largest is given. An NQR line leaves out the hyperfine field of that order, which would split it.", "The remaining notes are on the crystal's structure and ground state.", "Without a U, r²SCAN+rVV10 can turn an insulating sulfide or selenide with moments into a metal, as r²SCAN did GaV₄S₈ in our tests, though most such metals had no gap in HSE06 either.", "r²SCAN+rVV10 can give a metal moments that are too large, or that the real one lacks, and can choose the wrong order."], "caution": "Some of these results are doubtful; see the notes after them.", "values": {"sites": {"Mn": {"Vzz_1e21_V_per_m2": 2.2, "asymmetry": 0.21, "Vzz_axis": "at 82° to its shortest bond (to Se)", "isotope": "55Mn", "quadrupole_coupling_size_MHz": 17.6, "highest_NQR_line_MHz": 5.23}, "Ta": {"Vzz_1e21_V_per_m2": 14.8, "asymmetry": 0.54, "isotope": "181Ta", "quadrupole_coupling_size_MHz": 1131, "highest_NQR_line_MHz": 235}, "Se1": {"Vzz_1e21_V_per_m2": 9.33, "asymmetry": 0.49}, "Se2": {"Vzz_1e21_V_per_m2": -13.5, "asymmetry": 0.22}}}, "structure": {"cell": {"a": 6.225, "b": 3.577, "c": 6.08, "beta": 89.78}, "sites": [["Mn", "1a", 0, 0, 0], ["Ta", "1e", 0.5, 0.5, 0], ["Se", "2m", 0.3286, 0, 0.2541], ["Se", "2n", 0.1685, 0.5, 0.7562]], "relaxed_in": "r²SCAN+rVV10", "starting_structure": "a calculated one from the Alexandria database"}, "ground_state": {"method": "r²SCAN+rVV10", "program": "dft", "energy_above_hull_meV_per_atom": 26, "magnetic_order": "ferromagnetic"}, "notes_on_the_results": {"notes": ["By Löwdin's projections, Mn's d orbitals hold 5.42 electrons, and dxy + dx²−y² − (dxz + dyz)/2 − dz² is +0.02, with z along the axis of Vzz. These counts move charge from anions to cations, so they compare only between sites with like neighbours, and to about 0.03 electron. A positive imbalance makes Vzz more positive, but uneven p orbitals, which aren't counted, often outweigh it.", "At Ta, Se1 and Se2, a coarser mesh of k-points may change the gradient by up to a quarter, or by 0.04 × 10²¹ V/m² where it is small."]}, "run_times": {"this_property": ["r²SCAN+rVV10 single point with electric field gradients, 2 runs (6 atoms, spin-polarised): 65 s (1,350 k-points) and 2.5 min (2,880 k-points) on 16 vCPUs (AMD EPYC).", "r²SCAN+rVV10 single point (6 atoms, 640 k-points, spin-polarised): 47 s on 16 vCPUs (AMD EPYC).", "Together these used 70 vCPU-minutes."]}}